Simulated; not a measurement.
{"step": "BHN(C(CH3)(NCH3))(CH3)* → BN(C(CH3)(NCH3))(CH3)* + H*", "face": "Ru(10-11)", "about": "Part of a network of reactions for the thermal atomic layer deposition of Ru on itself. The slab was cut from the crystal at rev-vdW-DF2's lattice (a = 2.711, c = 4.276 Å), and is 6.5 Å thick, with its lowest 50% of atoms held. In rev-vdW-DF2 its surface energy is 10% above that of the lowest face that was tried, (0001). In rev-vdW-DF2's tests of this slab with Cl, CO and an adatom, a finer k-mesh than the energies' moved an energy of adsorption by up to 0.02 eV (1.0%), a wider cell (where the site was the same) by 0.008 eV (0.4%), and more held layers by 0.09 eV (4.8%), where the percentages are of those energies' mean size.", "method": "Plane-wave PAW DFT in our DFT code. rev-vdW-DF2 made the structures and vibrations, from starts that learned potentials proposed, and r²SCAN+rVV10, optB88-vdW and RPBE are single points on those structures. optB88-vdW is close kin to rev-vdW-DF2, so their agreement shows little, and RPBE has no dispersion, so it binds large fragments too weakly. A star marks what is adsorbed. Each fragment is alone in its cell on a clean face, where a film that grows is crowded and rough. Energies are electronic, with no zero-point energy unless they say so. The slab is Ru56, with its lowest 28 atoms held, in a cell of 0.93 nm² by 22.5 Å, with a dipole correction. Its k-mesh is 2×2 shifted for structures and 3×3 for energies, which are extrapolated from a Gaussian smearing of 0.2 eV. Each energy had a search for lower electronic states. rev-vdW-DF2's also tested for a magnet, and the other methods have spin only where it found one. Wavenumbers are with the slab held still, so by the reduced mass the stretch of a bond to one of its atoms is too low, by up to about half where that atom is much the lighter. Reactants and products are each at their lowest found, and apart, from runs that aren't among those timed here. Atoms count as bonded within 1.22 times the sum of their covalent radii plus 0.1 Å, and hollows of different stacking aren't told apart.", "search": "The learned potential PET-MAD began 18 scans and 40 guesses with the bonds half made, and refined the lowest, which it also tried at 24 other places. Another learned potential climbed from 32 copies of the lowest tops. DFT tried 3 of the lowest paths, and a lower one may exist. Moves between sites and conformers are taken to be faster than the step. One calculator jumped between all these structures, which is the likely cause of any warning on its trajectory's energy.", "known_errors": ["Against 15 barriers of small molecules on Ru, Rh, Ir and NiAl, derived from measurements (three are those of functionals that match molecular beams, one of them RPBE), the mean absolute error was 0.41 eV (46% of the mean size) in rev-vdW-DF2, 0.50 (55%) in r²SCAN+rVV10, 0.35 (39%) in optB88-vdW and 0.16 (18%) in RPBE. On average rev-vdW-DF2 put the 7 from the gas 0.56 eV (77%) too low, the 5 splittings on the surface 0.29 eV (31%) too low and the 3 recombinations 0.28 eV (22%) too high. In rev-vdW-DF2, 29 differences between them of over 0.2 eV (0.87 on average) were 58% off, and 86% had the right sign. So rev-vdW-DF2 missed our pass mark (0.2 eV and 25%, with differences under 50% off and 85% right in sign). RPBE met it. Trends between faces are barely tested. No measured case had a halogen, a precursor or a large ligand, or was on Mo or a silicide.", "A random 162 steps were searched again on PET-MAD alone, about three times as hard and from another seed. In rev-vdW-DF2 its top was over 0.1 eV lower (about 14% of a typical barrier) in 24, and that much higher in 11. Only 10 of the lower ones were converged saddles that lead to the products, and those were at most 0.5 eV lower.", "As a test of the program alone, VASP made r²SCAN+rVV10 single points on the same structures for 1099 steps of smaller fragments without spin. Its barriers differed from our DFT code's by a mean 0.004 eV (0.6% of their mean size), and by at most 0.03."], "outcome": "The top is a saddle that was converged on DFT's forces, with a negative curvature along its mode. DFT relaxations from its two sides gave the structures before and after it. Those could stop at 0.05 eV/Å, so either may be a shelf and no true minimum.", "top_above_the_reactants_eV": {"rev-vdW-DF2": 0.08, "r²SCAN+rVV10": 0.06, "optB88-vdW": 0.11, "RPBE": 0.07, "range": "0.05 eV, of values near zero (0.05 eV without RPBE)"}, "reaction_energy_eV": {"rev-vdW-DF2": -0.48, "r²SCAN+rVV10": -0.51, "optB88-vdW": -0.55, "RPBE": -0.98, "range": "0.50 eV, 79% of their mean size (0.07 eV without RPBE)", "signs": "agree"}, "rates": {"about": "By transition-state theory, at kT/h over the highest in free energy of the top and the two sides, with no tunnelling, diffusion or count of equivalent paths. Where two fragments meet, a constant is per site, and is to be multiplied by both coverages. The adsorbate's atoms vibrate harmonically on a rigid slab, with imaginary modes and those under 50 cm⁻¹ raised to that, which understates the entropy of what is loosely bound.", "°C": [200, 300, 400], "forward": {"rev-vdW-DF2_zero_point_change_to_the_top_eV": -0.06, "rev-vdW-DF2_prefactor_over_the_top_at_300_°C_per_s": "9.0e+12", "log10_rate_constant_per_s": {"rev-vdW-DF2": [12.7, 12.8, 12.8], "r²SCAN+rVV10": [12.9, 12.9, 13.0], "optB88-vdW": [12.4, 12.5, 12.6], "RPBE": [12.7, 12.8, 12.9], "range": [0.5, 0.4, 0.4], "range_without_RPBE": [0.5, 0.4, 0.4]}}, "backward": {"rev-vdW-DF2_zero_point_change_to_the_top_eV": -0.07, "rev-vdW-DF2_prefactor_over_the_top_at_300_°C_per_s": "5.0e+11", "log10_rate_constant_per_s": {"rev-vdW-DF2": [6.5, 7.4, 8.1], "r²SCAN+rVV10": [6.4, 7.3, 8.0], "optB88-vdW": [5.4, 6.5, 7.3], "RPBE": [1.1, 3.0, 4.3], "range": [5.4, 4.4, 3.8], "range_without_RPBE": [1.1, 0.9, 0.8]}}}, "in_rev-vdW-DF2": {"apart": {"BHN(C(CH3)(NCH3))(CH3)*": "B to 4 Ru; H to 2 Ru; N to 1 Ru; C to 1 Ru; N to 2 Ru", "BN(C(CH3)(NCH3))(CH3)*": "B to 4 Ru; N to 1 Ru", "H*": "H to 3 Ru"}, "along_the_path": {"before": {"eV_against_the_top_on_the_structures_mesh": -0.08, "parting_B1–H2_Å": 1.37, "bonded": "B to 4 Ru; H to 2 Ru; N to 1 Ru; C to 1 Ru; N to 2 Ru"}, "top": {"eV_against_the_top_on_the_structures_mesh": 0.0, "parting_B1–H2_Å": 1.74, "bonded": "B to 4 Ru; H to 2 Ru; N to 1 Ru; C to 1 Ru; N to 2 Ru"}, "after": {"eV_against_the_top_on_the_structures_mesh": -0.39, "parting_B1–H2_Å": 2.61, "bonded": "B to 4 Ru; H to 3 Ru; N to 1 Ru; C to 1 Ru; N to 2 Ru"}}, "at_the_top": {"bonds_to_the_slab_Å": {"B1–Ru(s)": [2.14, 2.15, 2.26, 2.32], "H2–Ru(s)": [1.85, 1.86], "N3–Ru(s)": [2.15], "C8–Ru(s)": [2.11], "N13–Ru(s)": [2.12, 2.15]}, "own_bonds_Å": {"B1–N3": 1.51, "N3–C4": 1.48, "N3–C8": 1.48, "C8–C9": 1.51, "C8–N13": 1.42, "N13–C14": 1.47}, "bader_charge_e": -0.57, "bader_charges_e": {"B1": 0.61, "N3": -1.3, "C4": 0.3, "C8": 0.52, "C9": 0.02, "N13": -1.0, "C14": 0.31}, "work_function_eV": {"clean": 5.2, "with_it": 3.97}, "d_band_centre_of_the_bonded_atoms_when_clean_eV": -1.38, "largest_move_of_a_slab_atom_Å": 0.14, "wavenumbers_cm-1": "674i 121 128 138 149 167 209 227 247 269 278 328 349 389 411 490 540 561 616 713 806 837 910 1004 1027 1055 1070 1086 1101 1146 1180 1200 1223 1346 1380 1385 1408 1411 1419 1425 1431 1438 2901 2904 2917 2975 2990 2991 2994 3010 3030", "structure_Å": "B1 0.00 0.00 0.96; H2 -1.71 0.02 1.31; N3 0.95 0.84 1.78; C4 0.52 1.82 2.80; H5 1.22 2.67 2.81; H6 0.49 1.34 3.79; H7 -0.48 2.19 2.54; C8 2.33 0.36 1.96; C9 2.48 -0.63 3.10; H10 2.37 -0.14 4.08; H11 3.46 -1.13 3.08; H12 1.70 -1.39 3.00; N13 3.33 1.34 1.73; C14 4.42 1.48 2.71; H15 4.02 1.93 3.64; H16 4.89 0.51 2.95; H17 5.19 2.14 2.30; Ru(s) 1.05 -1.41 -0.28; Ru(s) 1.05 1.38 -0.30; Ru(s) -1.62 1.37 0.02; Ru(s) -1.57 -1.39 0.11; Ru(s) 3.30 -0.05 0.13; Ru(s) 3.28 2.74 0.10"}}, "run_times": ["a search for a fragment's poses with the learned potential PET-MAD (73 atoms): 700 s on 16 vCPUs (Intel Xeon).", "a search for a step's saddles with the learned potential PET-MAD (73 atoms): 336 s on 16 vCPUs (Intel Xeon).", "rev-vdW-DF2 search for a saddle and its ends in our DFT code, with the learned potential PET-MAD choosing the steps (73 atoms): 589 s on 16 vCPUs (Intel Xeon).", "rev-vdW-DF2 relaxation of a slab in our DFT code (56 atoms): 27 s on 16 vCPUs (AMD EPYC).", "rev-vdW-DF2 single point on a slab in our DFT code, with a search for lower electronic states, 3 runs (56 to 73 atoms): 19 to 218 s each on 16 vCPUs (AMD EPYC).", "r²SCAN+rVV10 single point on a slab in our DFT code, with a search for lower electronic states, 2 runs (56 to 73 atoms): 134 to 228 s each on 16 vCPUs (AMD EPYC, Intel Xeon).", "optB88-vdW single point on a slab in our DFT code, with a search for lower electronic states, 2 runs (56 to 73 atoms): 45 to 62 s each on 16 vCPUs (AMD EPYC, Intel Xeon).", "RPBE single point on a slab in our DFT code, with a search for lower electronic states, 2 runs (56 to 73 atoms): 39 to 65 s each on 16 vCPUs (AMD EPYC, Intel Xeon).", "searches for saddles and their ends with a learned potential, and not DFT (73 atoms): 36 s on one shared H100.", "rev-vdW-DF2 force constants of an adsorbate by finite differences in our DFT code, 3 runs (73 atoms): 442 to 729 s each on 16 vCPUs (AMD EPYC, Intel Xeon)."]}